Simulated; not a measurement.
{"formula": "C9H10N4O4", "space_group": "P-1", "property": "effective masses", "method": {"name": "r²SCAN+rVV10 without spin–orbit coupling or phonons, as the bare bands' conductivity masses, averaged over each edge's carriers at 300 K", "program": "The DFT code and BoltzTraP2 26.3.1"}, "notes": ["A carrier's mass is the harmonic mean over directions.", "The distance to the next band is the least at one k-point, among the states within 0.1 eV of the edge.", "Values are capped at 50 mₑ. A heavier mass is only rough, and the interpolation's noise can make it far too light.", "Coordinates of k are in the reciprocal axes of the conventional cell."], "caution": "The crystal's structure or ground state is in some doubt; see the notes after the results.", "values": {"electron_mass_mₑ": 4.1, "electron_masses_by_direction_mₑ": {"along a": 1.5, "at 20° from b": 19, "at 13° from the normal to the ab plane": "over 50"}, "electron_density_of_states_mass_mₑ": 7.1, "effective_density_of_conduction_states_at_300_K_per_cm3": 4.8e+20, "conduction_bottom_at": "zone-boundary point k = (0, 0, 0.5)", "distance_to_the_next_conduction_band_eV": 0.0, "hole_mass_mₑ": 9.2, "hole_masses_by_direction_mₑ": {"at 13° from [101]": 4.7, "at 6° from the normal to the ac plane": 13, "at 24° from the normal to the bc plane": 28}, "hole_density_of_states_mass_mₑ": 11, "effective_density_of_valence_states_at_300_K_per_cm3": 8.8e+20, "valence_top_at": "Γ", "distance_to_the_next_valence_band_eV": 0.01}, "structure": {"cell": {"a": 6.946, "b": 8.082, "c": 9.933, "alpha": 67.07, "beta": 88.18, "gamma": 76}, "sites": [["C", "2i", 0.0055, 0.2594, 0.4971], ["C", "2i", 0.026, 0.3226, 0.3426], ["C", "2i", 0.1009, 0.7028, 0.7489], ["C", "2i", 0.1544, 0.8233, 0.4485], ["C", "2i", 0.2031, 0.1621, 0.9775], ["C", "2i", 0.2308, 0.228, 0.818], ["C", "2i", 0.25, 0.7893, 0.6894], ["C", "2i", 0.2786, 0.8478, 0.5391], ["C", "2i", 0.4085, 0.3013, 0.7626], ["H", "2i", 0.062, 0.1241, 1.002], ["H", "2i", 0.0829, 0.6542, 0.8654], ["H", "2i", 0.1717, 0.8696, 0.3321], ["H", "2i", 0.2123, 0.2686, 0.0174], ["H", "2i", 0.2451, 0.3305, 0.5463], ["H", "2i", 0.3255, 0.0422, 0.0368], ["H", "2i", 0.3706, 0.4338, 0.6677], ["H", "2i", 0.3977, 0.9136, 0.4951], ["H", "2i", 0.4854, 0.3204, 0.8471], ["H", "2i", 0.5124, 0.2028, 0.7276], ["O", "2i", 0.183, 0.4744, 0.1414], ["O", "2i", 0.2991, 0.4325, 0.3548], ["O", "2i", 0.3525, 0.7693, 0.9141], ["O", "2i", 0.4911, 0.0985, 0.2748], ["N", "2i", 0.0998, 0.2137, 0.7366], ["N", "2i", 0.1304, 0.2737, 0.5902], ["N", "2i", 0.1776, 0.4153, 0.2747], ["N", "2i", 0.3786, 0.8209, 0.7831]], "relaxed_in": "r²SCAN+rVV10", "starting_structure": "a measured one from the Crystallography Open Database"}, "ground_state": {"method": "r²SCAN+rVV10", "program": "dft", "energy_above_hull_meV_per_atom": 462, "magnetic_order": "none"}, "notes_on_the_results": {"notes": ["The conduction band comes within 0.02 eV of its bottom at Γ too.", "Electrons, whose edge lies at the zone-boundary point k = (0, 0, 0.5): 1.51 mₑ along a, 19.2 at 20° from b and 65 at 13° from the normal to the ab plane, with a harmonic mean of 4.12. Their band comes within 0.02 eV of that edge at Γ, where the gap counts as direct. Their density-of-states mass, with all bands and valleys, is 7.12 mₑ. At the edge's own wavevector, the next band lies 0.19 eV higher. Among the states within 0.1 eV of the edge, that vertical distance falls to zero.", "The remaining notes are on the crystal's structure and ground state.", "In our tests on crystals of molecules, so narrow a gap in r²SCAN+rVV10 was typically 25 to 40% narrower than HSE06's, which may itself be too narrow."], "on_the_method": {"known_error": "We have no test on crystals of molecules or on bands as narrow as its electrons' and holes', whose masses depend strongly on the functional, and whose real carriers often hop as small polarons."}}, "run_times": {"this_property": ["r²SCAN+rVV10 single point with band energies, 5 runs (54 atoms, 24 k-points): from 21 s (bands at 61 k-points) to 47 s (bands at 320 k-points) on 16 vCPUs, summing to 2.6 min.", "BoltzTraP2, band interpolation and Boltzmann transport (54 atoms, 6 bands, 487 irreducible k-points): 6 s on 4 vCPUs (AMD EPYC).", "Together these used 43 vCPU-minutes."]}}